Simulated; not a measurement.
{"formula": "Ca", "space_group": "Im-3m", "property": "barrier to an atom's migration", "of": {"atom": "Ca", "mechanism": "interstitial", "path": "the easiest"}, "method": {"name": "r²SCAN in a supercell, on paths from nudged elastic bands in the learned potential PET-MAD", "program": "The DFT code, with UPET 0.3.1 and ASE 3.30 for the paths", "known_error": "For self-interstitials in our tests, plain r²SCAN was within 0.06 eV of the measured barrier in four pure metals, and 0.8 eV above it in platinum."}, "notes": ["The barrier is the least energy, above the lowest form of one isolated interstitial, at which the hops that were found join into an endless path. The energy to make the interstitial, its binding to other defects, and zero-point motion are left out.", "The supercell has 54 atoms and repeats every 13.3 Å, with the crystal's lattice held. The interstitial is neutral, since the crystal is a metal.", "The potential's own figures, the hops' lengths, the neighbours at the saddle and the size corrections come from structures that the learned potential PET-MAD relaxed and DFT didn't. The potential was trained on r²SCAN.", "Each energy has its own size correction, for the strain between the defect and its periodic copies, which the potential finds in a cell of 216 atoms.", "The search follows a limited number of forms and hops, and can miss a lower path.", "Fixed settings of the search for hops, unless a run says otherwise: BFGS relaxes the defect's forms to 0.015 eV/Å or for 150 steps, whichever comes first. Each hop is first relaxed halfway along, in up to 5 of the roomiest ways past the atoms in between. Only hops that may bear on a barrier, and a few more, get a band, by one of those ways. Another way gets one only if its middle lies below that band's top, so a lower way can be missed. A band starts with 5 to 9 images between its ends, and has springs of 1 eV/Å² and the improved tangent. FIRE moves it to 0.3 eV/Å or for 25 steps, and then, with its top image climbing and looser limits for the others, to 0.04 eV/Å or for 80 steps. A band that passes a resting place is split there. A top image that hasn't settled is then moved on its own, by BFGS. A hop is given up if its ends relax to other places, if over 0.12 eV/Å is left on its top image, or if an atom jumps over 2.2 Å between images. In a larger cell BFGS relaxes each form and saddle to 0.01 eV/Å or for 110 steps, with a saddle kept from moving along its unstable mode, or along its band if none is found. It counts as lost there if its fastest atom's distance to one of its 4 nearest neighbours changes by over 0.3 Å. Any band still running 120 minutes into the search is stopped, and so is any relaxation at 180 minutes.", "Fixed settings of the denser bands in PET-MAD: up to 12 hops that still have no saddle, and may decide the easiest path or the barrier that was asked for, get such bands from two starts, and keep the lower. Those have 7 to 35 images between their ends, whatever number the run has set, and springs of 5 eV/Å². FIRE moves them whole for up to 250 steps, and only then do their top images climb, by BFGS. They are given up 220 minutes into the search, and in this potential the search's other two limits on time are 180 minutes longer than usual.", "Fixed settings of DFT's correction of a hop: it takes up to 10 quasi-Newton steps, which start from the potential's force constants and move no atom over 0.2 Å. They end once the next is predicted to change the energy by under 0.02 eV, or 0.06 after the last that is allowed, and that change is added. A saddle whose first forces reach 0.15 eV/Å (rms) is also tested by a step off it, if any step is left.", "The remaining notes are on the crystal's structure and ground state.", "A real form can lie above another if it is made at high pressure or temperature. DFT can also misrank two forms, as r²SCAN puts rutile above anatase, and hcp Co above bcc."], "caution": "Some of these results are doubtful; see the notes after them.", "structure": {"cell": {"a": 4.426}, "sites": [["Ca", "2a", 0, 0, 0]], "relaxed_in": "r²SCAN", "starting_structure": "a measured one from the Crystallography Open Database"}, "values": {"barrier_eV": 0.0, "path_crosses_the_crystal": "along ⟨111⟩, or along a like direction in a separate row", "hops_calculated_in_DFT": [{"between": "two like forms of the interstitial", "atoms_move_by_Å": [1.59, 1.53], "saddle_above_the_lowest_form_eV": 0.0}], "neighbours_of_the_atom_that_moves_farthest": {"at_the_limiting_saddle": "5 Ca at 3.15 to 3.66 Å", "nearest_other_atom_there": "Ca at 3.91 Å", "nearest_Ca_when_it_is_on_its_lattice_site": "14 at 3.83 to 4.43 Å"}, "size_correction_in_the_barrier_eV": 0.0, "by_the_learned_potential_alone": {"barrier_eV": 0.0, "energies_along_the_limiting_hop_without_size_correction_eV": [0.0, 0.0, 0.0, 0.0, 0.0, 0.0, 0.0], "limiting_hop_bows_by_Å": 0.0}}, "ground_state": {"method": "r²SCAN", "program": "dft", "energy_above_hull_meV_per_atom": 16, "magnetic_order": "none"}, "notes_on_the_results": {"notes": ["As the potential relaxes it, without DFT, the interstitial is a pair of Ca atoms 3.12 Å apart, in place of one on a site of Ca.", "For the interstitial and the saddle, DFT's energy is that of a structure which the potential relaxed and DFT didn't, since DFT's forces on it were already small.", "On the potential's interstitial and saddle, r²SCAN found forces of 0.03 eV/Å (rms), for which the change from relaxing, under 0.02 eV, was only estimated.", "Of 4 candidate hops, the potential has a finished band for 3. The search dropped 1 of the 4 beforehand, for lying over about 5 eV halfway or for sliding to another resting place. With no correction for the cell's size, it has the limiting hop's top at 0.00 eV. The lowest hops that this calculation left to the potential are one in which the interstitial only turns in place, 2 atoms moving by 1.86 and 1.79 Å, with its top at 0.13 eV; one in which 3 atoms move together, by 2.57, 1.53 and 1.53 Å, at 0.13 eV.", "Joining hops into one network in all three directions takes 0.17 eV, by a calculation that rests partly on structures which only the potential relaxed.", "In the supercell the potential has 0.00 eV for the saddle that limits its own easiest path, and on the same structures, with no atom moved, a second potential, PET-OMat, has 0.00 eV.", "The remaining notes are on the crystal's structure and ground state.", "Another structure of this formula, a measured one (COD 9011033) in space group Fm-3m, lies 16 meV per atom below the crystal."]}, "run_times": {"this_property": ["The learned potential PET-MAD, relaxations and nudged elastic bands for an interstitial's hops, then single points of the smaller cell in PET-OMat (55 atoms, at least 3 paths, minima and saddles relaxed again with 217 atoms): 2.8 min on 16 vCPUs (AMD EPYC).", "The learned potential PET-MAD, finite-difference Hessian to precondition DFT's steps, 2 runs (55 atoms): 47 to 49 s each on 4 vCPUs (AMD EPYC).", "r²SCAN single point, 2 runs (55 atoms, 32 k-points): 94 to 95 s each on 16 vCPUs (AMD EPYC).", "Together these used 1.7 vCPU-hours."]}}